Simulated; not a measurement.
{"formula": "RaFeCl4", "space_group": "I4_122", "property": "band gap", "method": {"name": "HSE06, without phonons or spin–orbit coupling, but for the values that name the coupling", "program": "dft", "known_error": "In our tests on 44 magnetic insulators of 3d metals, HSE06 missed the measured gap, mostly an edge of absorption, by 0.7 eV on average, and was usually too wide."}, "notes": ["HSE06's band edges were sought on its k-mesh, at points where the ground state's bands lie at or near their edges, and where its own levels pointed to a narrower gap. So a place that symmetry doesn't fix is usually taken from those bands, and is only rough.", "Excitations within a partly filled d shell can absorb light far below this gap.", "That is with the moments along c, and is only an estimate, since a magnet's band edges may be other states in the two methods.", "Coordinates of k are in the reciprocal axes of the conventional cell.", "The remaining notes are on the crystal's structure and ground state.", "Nearly all the compounds of Ra from which the hull is built are copies of like elements' compounds, so a missing competing phase is likelier than usual.", "r²SCAN+U+rVV10 can choose the wrong magnetic order, or give one to a crystal that really has none.", "With a U, an order of the d orbitals can distort a crystal far more than it really does."], "structure": {"cell": {"a": 9.835, "c": 8.375}, "sites": [["Ra", "4a", 0, 0, 0], ["Fe", "4b", 0, 0, 0.5], ["Cl", "16g", 0.0064, 0.6825, 0.9243]], "relaxed_in": "r²SCAN+U+rVV10 (U = 2.5 eV on Fe)", "starting_structure": "a guess, made by putting other elements into a known structure and scaling its cell"}, "values": {"band_gap_eV": 3.65, "gap_type": "indirect", "valence_top_at": "near k = (0.48, 0.48, 0.45)", "conduction_bottom_at": "Γ", "least_direct_gap_eV": 3.72, "least_direct_gap_at": "near k = (0.51, 0.44, 0.42)", "band_gap_with_spin_orbit_eV": 3.64, "sizes_of_the_largest_moments_within_atomic_spheres_μB": {"Fe": 3.51}}, "ground_state": {"method": "r²SCAN+U+rVV10", "program": "dft", "energy_above_hull_meV_per_atom": 82, "band_gap_eV": 2.96, "band_gap_with_spin_orbit_eV": 2.94, "magnetic_order": "antiferromagnetic"}, "notes_on_the_results": {"notes": ["The gap with spin–orbit coupling is HSE06's, less the 0.01 eV that the coupling takes from the gap in r²SCAN+U+rVV10 on this structure.", "The remaining notes are on the crystal's structure and ground state.", "The crystal's relaxation began in space group I4_1/amd with 12 atoms in the primitive cell, and didn't keep that symmetry."]}, "run_times": {"this_property": ["HSE06 single point with band energies (12 atoms, 3×3×3 k-mesh, bands at 5 k-points, spin-polarised): 60 s on 32 vCPUs (Intel Xeon)."]}}